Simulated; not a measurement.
{"formula": "FrMnF3", "space_group": "R-3m", "property": "magnetic ground state among collinear orders", "method": {"name": "r²SCAN+U (U = 1.7 eV on Mn)", "program": "dft", "known_error": "On oxides and halides with a U in our tests, it told rightly whether a magnet has a net moment or is an antiferromagnet in 158 of 184, missed measured ordered moments by 0.3 μB on average, and gave an order to 10 of 11 that really have none."}, "notes": ["The moments are spins alone, and a site's is that within a sphere whose radius is about 0.4 of its atom's shortest bond.", "A label such as Mn1 counts that element's sites, in the structure's order.", "The values with spin–orbit coupling rest on a further run, with no atom moved and the spins started along c. All the others leave it out.", "Nearly all the compounds of Fr from which the hull is built are copies of like elements' compounds, so a missing competing phase is likelier than usual.", "In our tests on five chlorides and bromides, the gap in r²SCAN with a U was up to 1.5 eV too narrow. We have tested no fluoride, whose gap may be several eV too narrow."], "caution": "Some of these results are doubtful; see the notes after them.", "structure": {"cell": {"a": 6.405, "c": 23.445}, "sites": [["Fr", "3a", 0, 0, 0], ["Fr", "6c", 0, 0, 0.213], ["Mn", "3b", 0, 0, 0.5], ["Mn", "6c", 0, 0, 0.3771], ["F", "9e", 0.5, 0, 0], ["F", "18h", 0.1431, 0.8569, 0.5599]], "relaxed_in": "r²SCAN+U (U = 1.7 eV on Mn)", "starting_structure": "a guess, made by putting other elements into another crystal's structure, with its cell estimated from like compounds, by learned potentials and a fit to DFT's volumes"}, "values": {"magnetic_order": "antiferromagnetic", "kind_of_order_is_decided_in_this_method": true, "net_moment_μB_per_formula_unit": 0.0, "site_moments_μB": {"Mn1": [4.24, -4.24], "Mn2": [4.25, -4.25]}, "with_spin_orbit": {"sizes_of_spin_moments_μB": {"Mn": 4.25}}, "without_it_on_the_same_k_points": {"sizes_of_spin_moments_μB": {"Mn": 4.25}}, "list_of_orders": [{"order": "the ground state's order (spins opposed in all of the Mn1–Mn2 pairs at 2.89 Å and all of the Mn2–Mn2 pairs at 4.23 Å)", "energy_meV_per_magnetic_atom": -14.8}, {"order": "spins opposed in all of the Mn1–Mn2 pairs at 2.89 Å and 2/3 of the Mn2–Mn2 pairs at 4.23 Å", "energy_meV_per_magnetic_atom": -12.2}, {"order": "spins opposed in half of the Mn1–Mn2 pairs at 2.89 Å and all of the Mn2–Mn2 pairs at 4.23 Å", "energy_meV_per_magnetic_atom": -11.5}, {"order": "parallel spins", "energy_meV_per_magnetic_atom": 0}]}, "ground_state": {"method": "r²SCAN+U", "program": "dft", "energy_above_hull_meV_per_atom": 9}, "notes_on_the_results": {"notes": ["By their coarse meshes of k-points, the list's energies can be several meV off.", "The crystal lies 9 meV per atom above another structure of this formula, one built by analogy with a form of CsMnF₃, in space group P6_3/mmc.", "Spins are opposed in all of the Mn1–Mn2 pairs at 2.88 Å. The spins form alternating (001) layers, 2.0 to 2.9 Å apart. The pairs that F bridges at over 140° are Mn–F–Mn at 4.23 Å (180°), all opposed.", "This is the lowest state found from 11 collinear starts. The list's distances and energies, per Mn, are from rougher runs with fewer k-points, on the structure relaxed from parallel spins. With the two compared states relaxed and with the full k-points, this state lies 15.2 meV per Mn below parallel spins. The list leaves out further states, from −9.5 up."]}}